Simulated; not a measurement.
{"formula": "NpPt3", "space_group": "P6_3/mmc", "property": "a calculation that gave no result", "of": {"calculation": "small strains"}, "method": {"name": "small strains, for the crystal as relaxed in r²SCAN", "program": "The DFT code for the ground state"}, "notes": ["The remaining notes are on the crystal's structure and ground state.", "A partly filled 5f shell has several states in r²SCAN, and a calculation can end in one that is up to 0.1 eV per atom above the lowest, with another gap and another ranking of the magnetic orders. In our tests, r²SCAN's volumes for metals with moments on uranium, plutonium or americium ran from 6% too small to 15% too large.", "The ground state's moments on neptunium are the spins alone, without the orbital moments that spin–orbit coupling brings. The real moments on neptunium, and their order, may be quite different, and in many such metals they vanish.", "DFT can miss strong correlation in the 5f bands of neptunium, so the real states at the Fermi level may be quite different.", "r²SCAN can give a metal moments that are too large, or that the real one lacks, and can choose the wrong order."], "caution": "The crystal's structure or ground state is in some doubt; see the notes after the results.", "structure": {"cell": {"a": 5.857, "c": 9.594}, "sites": [["Np", "2a", 0, 0, 0], ["Np", "2c", "1/3", "2/3", 0.25], ["Pt", "6g", 0.5, 0, 0], ["Pt", "6h", 0.827, 0.654, 0.25]], "relaxed_in": "r²SCAN", "starting_structure": "a calculated one from the Materials Project"}, "ground_state": {"method": "r²SCAN", "program": "dft", "energy_above_hull_meV_per_atom": 0, "magnetic_order": "ferrimagnetic", "kind_of_order_is_decided_in_this_method": false}, "notes_on_the_results": {"notes": ["A strained cell's electrons did not reach self-consistency.", "The remaining notes are on the crystal's structure and ground state.", "The magnetic order is undecided, since the states that were compared may fill their orbitals differently.", "Spin–orbit coupling takes the ground state's density of states at the Fermi level from 0.33 to 0.42 per eV per atom."]}, "run_times": {"this_calculation": ["r²SCAN relaxation in a fixed cell for the elastic constants, 2 runs (16 atoms, 1,008 k-points, spin-polarised, 3 steps): 5.1 min each on 16 vCPUs (AMD EPYC).", "r²SCAN relaxation in a fixed cell for the elastic constants, with its SCF unconverged, 4 runs (16 atoms, 1,008 k-points, spin-polarised): 18 to 35 min each on 16 vCPUs (AMD EPYC), summing to 1.7 h.", "Together these used 30 vCPU-hours."]}}